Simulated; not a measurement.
{"material": "amorphous Al₄₇Mg₂₁Ca₂₀Si₁₂ oxynitride with 15% N", "family": "silicate glasses and oxynitrides", "design": {"base": "Al", "second": "Ca", "second_percent": 20, "third": "Si", "third_percent": 12, "fourth": "Mg", "fourth_percent": 21, "nitrogen": 15}, "nominal_atomic_percent": {"Al": 20.79, "Ca": 8.85, "Mg": 9.29, "N": 8.36, "O": 47.4, "Si": 5.31}, "method": "One cell of this glass, which learned potentials quenched from the melt and DFT then relaxed. One cell's values scatter about the glass's. Springs kept the hot anions from pairing. So fast a quench leaves more disorder than a real glass has, and the composition may really crystallise or unmix. VASP then calculated the cells in r²SCAN+rVV10 at one k-point, without spin. A cell counts as relaxed if no force is over 0.15 eV/Å. A learned potential proposes how the ions follow a strain or a field, and directions in which it slides are pinned. That can leave one cell's modulus a fifth too high. The moduli are Voigt's averages, an upper bound. Neighbours are counted within 1.32 times the cation's usual distance to its three nearest anions, and their means are over the cations. The mean bond length averages each kind of bond's median. The formation energy is from the elements' crystals and molecules, whose runs had their own cutoff and k-meshes, with no correction. The electrons' responses are plain r²SCAN's. The spectrum is of independent electrons on a finer mesh, with the empty bands raised by HSE06's shift. Tauc's line is fitted where α is 30,000 to 200,000 per cm, and no gap is given where it ends well below the cells' lowest transitions. The index is at 633 nm, from ε∞ in a finite field, with that spectrum's dispersion.", "check_against_measurements": {"summary": "Against measurements on dense films and bulk glasses of oxides and oxynitrides, this method's mean error, and its root-mean-square error in a change, were: density 1% low and 5% (45 cases); Young's modulus 18% low and 21% (29 cases); index 1% high and 3% (34 cases); dielectric constant κ 3% low and 37% (76 cases); Tauc gap 13% low and 23% (31 cases, and 1 with no value). Over amorphous materials of all sorts, they were 1% high and 2% for 50 bond lengths, and 1% high and 13% for 53 coordination numbers. No formation energy or thermal conductivity was compared.", "properties": {"density": {"bar": "met", "least_change_taken_as_resolved": "12%"}, "Young's modulus": {"bar": "missed, with an error in a change of 21% (23% among films), against a bar of 11% and 64% for predicting no change", "least_change_taken_as_resolved": "26%"}, "refractive index": {"bar": "missed, with an error in a change of 4.1% among films, against a bar of 3.5% and 19% for predicting no change", "least_change_taken_as_resolved": "7%"}, "dielectric constant κ": {"bar": "missed, with an error in a change of 37% (45% among films), against a bar of 15% and 90% for predicting no change", "least_change_taken_as_resolved": "57%"}, "Tauc gap": {"bar": "missed, with an error in a change of 23%, against a bar of 9% and 39% for predicting no change", "least_change_taken_as_resolved": "26%"}, "mean bond length": {"bar": "missed, with an error in a change of 2.7% among films, against a bar of 2% and 22% for predicting no change", "least_change_taken_as_resolved": "4%"}, "mean coordination number": {"bar": "missed, with an error in a change of 13% (15% among films), against a bar of 10% and 69% for predicting no change", "least_change_taken_as_resolved": "17%"}}}, "atoms_in_the_cell": {"Al": 20, "Ca": 8, "Mg": 9, "N": 8, "O": 45, "Si": 5}, "density_g_per_cm3": 2.938, "youngs_modulus_gpa": 121.26, "mean_coordination": 4.476, "mean_bond_length_angstrom": 1.965, "formation_energy_ev_per_atom": -2.883, "bulk_modulus_gpa": 101.522, "shear_modulus_gpa": 46.605, "failures": [], "structure_from_the_learned_potential": {"cubic_cell_side_angstrom": 10.517, "positions_angstrom": {"Al": [[5.306, 8.527, 8.409], [4.298, 5.928, 3.399], [1.077, 5.744, 3.043], [6.276, 6.16, 6.018], [2.804, 0.484, 2.926], [10.195, 0.935, 1.563], [6.297, 0.566, 8.502], [10.394, 2.865, 9.267], [0.245, 10.231, 10.037], [7.631, 3.078, 10.004], [5.644, 7.25, 1.055], [0.993, 1.686, 6.624], [10.463, 8.623, 2.425], [8.438, 8.452, 8.48], [1.381, 9.742, 4.794], [8.646, 5.137, 4.224], [10.011, 3.786, 6.468], [2.843, 2.845, 8.716], [3.118, 10.45, 8.735], [4.851, 2.853, 3.595]], "Ca": [[9.66, 5.905, 0.378], [2.948, 4.47, 5.823], [4.849, 1.454, 0.757], [0.185, 2.831, 3.694], [2.703, 8.378, 1.204], [1.337, 8.237, 8.116], [3.268, 7.656, 5.86], [4.254, 0.965, 6.098]], "Mg": [[7.584, 7.798, 3.594], [9.155, 0.18, 4.378], [5.771, 9.964, 2.888], [7.787, 9.488, 0.615], [2.08, 2.816, 1.36], [8.974, 0.761, 7.909], [6.59, 6.101, 9.256], [9.85, 7.405, 5.442], [7.138, 2.452, 5.484]], "N": [[0.132, 1.504, 10.386], [8.997, 1.492, 2.822], [6.32, 1.723, 3.727], [5.328, 4.511, 2.949], [10.027, 2.328, 7.551], [9.863, 9.633, 1.035], [6.981, 3.007, 1.221], [2.458, 1.306, 7.686]], "O": [[6.785, 8.286, 1.899], [4.205, 2.892, 5.188], [1.37, 3.955, 8.777], [4.763, 0.275, 9.287], [4.269, 7.087, 2.099], [1.061, 8.382, 5.838], [7.773, 6.428, 5.055], [4.93, 6.515, 4.965], [4.076, 3.807, 7.869], [1.929, 9.664, 9.819], [0.377, 0.582, 5.316], [6.01, 2.018, 7.291], [6.642, 9.213, 4.588], [3.582, 2.114, 2.605], [9.87, 9.568, 8.599], [6.474, 4.06, 8.998], [10.24, 5.367, 7.195], [1.0, 4.253, 2.148], [9.369, 8.687, 3.852], [1.244, 1.265, 2.406], [5.153, 7.686, 9.964], [6.31, 4.427, 6.425], [8.282, 8.529, 6.681], [0.586, 7.051, 1.938], [10.281, 5.776, 4.27], [5.92, 9.894, 7.04], [7.62, 1.476, 9.23], [9.153, 3.935, 9.894], [1.066, 3.264, 5.715], [7.086, 9.452, 9.111], [8.058, 5.148, 2.593], [1.448, 9.302, 3.074], [3.594, 8.938, 7.805], [2.601, 5.863, 3.945], [8.782, 3.654, 5.175], [2.238, 6.128, 7.291], [6.43, 5.687, 0.716], [3.017, 10.395, 4.654], [6.831, 0.404, 1.49], [0.755, 6.497, 9.396], [3.195, 2.555, 10.347], [3.988, 10.084, 1.983], [8.04, 0.506, 6.042], [5.95, 7.06, 7.516], [8.311, 7.057, 9.451]], "Si": [[7.195, 9.604, 6.045], [7.375, 1.712, 2.372], [6.641, 4.553, 1.903], [5.663, 3.589, 7.662], [1.044, 5.49, 8.186]]}}, "structure_relaxed_by_dft": {"cubic_cell_side_angstrom": 10.505, "positions_angstrom": {"Al": [[5.292, 8.514, 8.382], [4.284, 5.928, 3.397], [1.069, 5.735, 3.048], [6.266, 6.152, 6.012], [2.792, 0.465, 2.919], [10.183, 0.935, 1.551], [6.295, 0.564, 8.495], [10.385, 2.867, 9.256], [0.247, 10.212, 10.025], [7.626, 3.084, 9.999], [5.634, 7.253, 1.047], [0.986, 1.697, 6.616], [10.448, 8.609, 2.421], [8.436, 8.44, 8.475], [1.369, 9.733, 4.791], [8.629, 5.126, 4.218], [10.005, 3.799, 6.454], [2.84, 2.845, 8.712], [3.112, 10.447, 8.73], [4.841, 2.842, 3.603]], "Ca": [[9.663, 5.903, 0.379], [2.961, 4.484, 5.822], [4.845, 1.442, 0.765], [0.197, 2.816, 3.697], [2.69, 8.357, 1.192], [1.346, 8.23, 8.104], [3.254, 7.675, 5.828], [4.25, 0.954, 6.089]], "Mg": [[7.577, 7.776, 3.581], [9.14, 0.173, 4.364], [5.764, 9.948, 2.883], [7.783, 9.481, 0.612], [2.096, 2.811, 1.371], [8.972, 0.763, 7.919], [6.576, 6.094, 9.248], [9.823, 7.394, 5.449], [7.151, 2.424, 5.481]], "N": [[0.127, 1.492, 10.362], [8.99, 1.494, 2.816], [6.31, 1.71, 3.732], [5.307, 4.502, 2.948], [10.008, 2.342, 7.538], [9.852, 9.618, 1.031], [6.973, 3.011, 1.228], [2.444, 1.309, 7.68]], "O": [[6.788, 8.273, 1.89], [4.173, 2.879, 5.187], [1.375, 3.956, 8.773], [4.755, 0.292, 9.27], [4.267, 7.09, 2.101], [1.045, 8.373, 5.835], [7.763, 6.418, 5.056], [4.916, 6.509, 4.967], [4.076, 3.797, 7.868], [1.933, 9.651, 9.81], [0.376, 0.595, 5.3], [6.011, 2.007, 7.275], [6.638, 9.189, 4.576], [3.583, 2.093, 2.606], [9.867, 9.554, 8.585], [6.479, 4.057, 8.979], [10.241, 5.379, 7.19], [1.001, 4.241, 2.152], [9.358, 8.666, 3.849], [1.243, 1.262, 2.399], [5.146, 7.698, 9.947], [6.299, 4.42, 6.405], [8.274, 8.506, 6.676], [0.588, 7.039, 1.938], [10.263, 5.767, 4.268], [5.911, 9.869, 7.033], [7.606, 1.484, 9.23], [9.15, 3.94, 9.89], [1.075, 3.276, 5.711], [7.094, 9.452, 9.095], [8.03, 5.174, 2.59], [1.442, 9.297, 3.069], [3.588, 8.94, 7.786], [2.589, 5.873, 3.947], [8.775, 3.642, 5.161], [2.253, 6.132, 7.287], [6.399, 5.682, 0.706], [3.013, 10.367, 4.653], [6.826, 0.402, 1.489], [0.771, 6.501, 9.401], [3.205, 2.549, 10.341], [3.982, 10.061, 1.97], [8.033, 0.494, 6.034], [5.95, 7.047, 7.51], [8.304, 7.045, 9.449]], "Si": [[7.186, 9.581, 6.038], [7.364, 1.713, 2.375], [6.617, 4.554, 1.9], [5.662, 3.579, 7.646], [1.057, 5.493, 8.186]]}}, "run_times": ["melt and quench on the learned potential PET-MAD-S 1.6 (with VASP's single points, to correct its pressure), 6 runs (95 to 102 atoms): 4,323 to 6,095 s each on 4 vCPUs (AMD EPYC, Intel Xeon).", "r²SCAN+rVV10 relaxation in VASP, 6 runs (95 to 102 atoms): 205 to 698 s each on 16 vCPUs (AMD EPYC, Intel Xeon).", "r²SCAN response to a field in VASP, 4 runs (95 to 102 atoms): 683 to 1,395 s each on 16 vCPUs (AMD EPYC, Intel Xeon).", "r²SCAN+rVV10 force constants in VASP, 4 runs (95 to 102 atoms): 555 to 884 s each on 16 vCPUs (AMD EPYC).", "r²SCAN+rVV10 elastic constants in VASP, 6 runs (95 to 102 atoms): 681 to 1,370 s each on 16 vCPUs (AMD EPYC, Intel Xeon).", "HSE06 levels in VASP, 4 runs (95 to 102 atoms): 136 to 238 s each on 16 vCPUs (AMD EPYC, Intel Xeon).", "r²SCAN optical spectrum in VASP, 4 runs (95 to 102 atoms): 376 to 696 s each on 16 vCPUs (AMD EPYC, Intel Xeon)."]}